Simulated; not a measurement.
{"formula": "Cs5LiSb2", "space_group": "P6_3/mmc", "property": "electric field gradients and quadrupole couplings", "method": {"name": "r²SCAN+rVV10", "program": "dft", "known_error": "In our tests on 74 crystals, 83 quadrupole couplings of various elements lay typically 10% from the measured ones, and within 25% four times in five, though small ones can be far off."}, "notes": ["The gradients are for atoms at rest. Vzz is the tensor's principal value of largest size. A coupling is the size of eQVzz/h, for the isotope's tabulated quadrupole moment Q (Stone, IAEA, INDC(NDS)-0833, 2021). A site's number counts its element's sites in the structure's order.", "Spin–orbit coupling is left out, which can move the gradients at and beside Sb. In our tests it moved some heavy elements' by next to nothing, and Bi's in Bi₂Se₃ by over half.", "The remaining notes are on the crystal's structure and ground state.", "Without spin–orbit coupling, a narrow gap in r²SCAN+rVV10 of a compound of Sb, Te, Hg or Tl can be too wide as well as too narrow."], "values": {"sites": {"Cs1": {"Vzz_1e21_V_per_m2": 1.45, "asymmetry": 0.0, "isotope": "133Cs", "quadrupole_coupling_size_MHz": 0.12, "highest_NQR_line_MHz": 0.026}, "Cs2": {"Vzz_1e21_V_per_m2": 16.0, "asymmetry": 0.0, "isotope": "133Cs", "quadrupole_coupling_size_MHz": 1.32, "highest_NQR_line_MHz": 0.284}, "Cs3": {"Vzz_1e21_V_per_m2": -2.58, "asymmetry": 0.0, "isotope": "133Cs", "quadrupole_coupling_size_MHz": 0.214, "highest_NQR_line_MHz": 0.046}, "Li": {"Vzz_1e21_V_per_m2": -0.36, "asymmetry": 0.0, "isotope": "7Li", "quadrupole_coupling_size_MHz": 0.351, "highest_NQR_line_MHz": 0.176}, "Sb": {"Vzz_1e21_V_per_m2": -0.31, "asymmetry": 0.0, "Vzz_axis": "along c (towards a neighbouring Li)", "isotope": "121Sb", "quadrupole_coupling_size_MHz": 4.09, "highest_NQR_line_MHz": 1.23}}}, "structure": {"cell": {"a": 6.551, "c": 21.31}, "sites": [["Cs", "2c", "1/3", "2/3", 0.25], ["Cs", "4e", 0, 0, 0.1384], ["Cs", "4f", "1/3", "2/3", 0.0532], ["Li", "2d", "1/3", "2/3", 0.75], ["Sb", "4f", "1/3", "2/3", 0.627]], "relaxed_in": "r²SCAN+rVV10", "starting_structure": "a calculated one from the Alexandria database"}, "ground_state": {"method": "r²SCAN+rVV10", "program": "dft", "energy_above_hull_meV_per_atom": 31, "magnetic_order": "none"}, "notes_on_the_results": {"notes": ["By Löwdin's projections, Sb's p orbital along the axis of Vzz holds 1.39 electrons, and the two across it 1.36 each on average. These counts move charge from anions to cations, so they compare only between sites with like neighbours, and to about 0.03 electron. In our tests an imbalance of under 0.2 electron followed the gradient poorly."]}, "run_times": {"this_property": ["r²SCAN+rVV10 single point with electric field gradients (16 atoms, 72 k-points): 65 s on 4 vCPUs (Intel Xeon).", "r²SCAN+rVV10 single point (16 atoms, 72 k-points): 91 s on 4 vCPUs (Intel Xeon).", "Together these used 10 vCPU-minutes."]}}